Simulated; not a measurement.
{"series": "WSSe (Se–W–S from the bottom) on one layer, parallel, on a common lattice", "what_changes": "the lower layer", "about": "These values are gathered from the members' own records, and the series may have further members that aren't given here. A pair of members is compared in the methods that have both. The methods disagree on it if two put it in opposite orders, each by more than any stated margin, and it's otherwise too close to tell if one is within that margin. Signs are counted likewise. A percentage is null where the mean size is within the margin. Agreement between methods doesn't show that they're right.", "quantities": [{"quantity": "the size of the change in the potential's step between the two hollow stackings, in mV", "methods_and_checks": ["Plane-wave PAW DFT in VASP, for free-standing layers with static nuclei, each in its method's own structure. Any values in HSE06 or the RPA are instead single points on the r²SCAN+rVV10 structures. Each layer's type of structure is assumed, and it may never have been made in that form. r²SCAN+rVV10's steps are 10% off measured ones in bilayers and 20% in thicker stacks, for BN and dichalcogenides. It puts MoS₂'s above those of WS₂, MoSe₂ and WSe₂, where the one study of all four puts it lowest. Barriers, binding energies and gaps weren't checked against measurements, and the one wall's width that was is 51% too large. "], "members": [{"member": "MoSSe (Se–Mo–S from the bottom)", "r²SCAN+rVV10": 106.4, "LDA": 158.7, "HSE06-D3(BJ)": 99.5}, {"member": "MoSSe (S–Mo–Se from the bottom)", "r²SCAN+rVV10": 71.5, "LDA": 99.2, "HSE06-D3(BJ)": 67.6}, {"member": "MoSe₂", "r²SCAN+rVV10": 82.4, "LDA": 117.4, "HSE06-D3(BJ)": 78.2}, {"member": "WSSe (S–W–Se from the bottom)", "r²SCAN+rVV10": 71.1, "LDA": 98.3, "HSE06-D3(BJ)": 66.3}, {"member": "WSe₂", "r²SCAN+rVV10": 81.8, "LDA": 115.4, "HSE06-D3(BJ)": 76.7}], "agreement": {"margin": 1.0, "all methods": {"on_each_member's_sign": {"agree": 5, "disagree": 0}, "on_each_pair's_order": {"agree": 8, "disagree": 0, "too_close_to_tell": 2}}, "LDA against r²SCAN+rVV10": {"on_each_member's_sign": {"agree": 5, "disagree": 0}, "on_each_pair's_order": {"agree": 8, "disagree": 0, "too_close_to_tell": 2}, "mean_difference": 35.2, "mean_absolute_difference_as_percent_of_the_mean_size": 42.5, "mean_absolute_difference_in_changes_between_members_as_percent_of_their_mean_size": 70.6}, "HSE06-D3(BJ) against r²SCAN+rVV10": {"on_each_member's_sign": {"agree": 5, "disagree": 0}, "on_each_pair's_order": {"agree": 8, "disagree": 0, "too_close_to_tell": 2}, "mean_difference": -4.98, "mean_absolute_difference_as_percent_of_the_mean_size": 6.0, "mean_absolute_difference_in_changes_between_members_as_percent_of_their_mean_size": 8.5}}}, {"quantity": "the barrier to sliding out of the lower hollow, in meV per cell"}, {"quantity": "the binding energy, in meV/Å²"}, {"quantity": "the spacing in the lower hollow, in Å", "methods_and_checks": ["Plane-wave PAW DFT in VASP, for free-standing layers with static nuclei, each in its method's own structure. Any values in HSE06 or the RPA are instead single points on the r²SCAN+rVV10 structures. Each layer's type of structure is assumed, and it may never have been made in that form. r²SCAN+rVV10's steps are 10% off measured ones in bilayers and 20% in thicker stacks, for BN and dichalcogenides. It puts MoS₂'s above those of WS₂, MoSe₂ and WSe₂, where the one study of all four puts it lowest. Barriers, binding energies and gaps weren't checked against measurements, and the one wall's width that was is 51% too large. "], "members": [{"member": "MoSSe (Se–Mo–S from the bottom)", "r²SCAN+rVV10": 3.163, "LDA": 2.938}, {"member": "MoSSe (S–Mo–Se from the bottom)", "r²SCAN+rVV10": 3.321, "LDA": 3.117}, {"member": "MoSe₂", "r²SCAN+rVV10": 3.299, "LDA": 3.083}, {"member": "WSSe (S–W–Se from the bottom)", "r²SCAN+rVV10": 3.334, "LDA": 3.136}, {"member": "WSe₂", "r²SCAN+rVV10": 3.311, "LDA": 3.106}], "agreement": {"margin": 0.005, "all methods": {"on_each_member's_sign": {"agree": 5, "disagree": 0}, "on_each_pair's_order": {"agree": 10, "disagree": 0}}, "LDA against r²SCAN+rVV10": {"on_each_member's_sign": {"agree": 5, "disagree": 0}, "on_each_pair's_order": {"agree": 10, "disagree": 0}, "mean_difference": -0.21, "mean_absolute_difference_as_percent_of_the_mean_size": 6.4, "mean_absolute_difference_in_changes_between_members_as_percent_of_their_mean_size": 18.1}}}, {"quantity": "the gap in the hollow that is lower in r²SCAN+rVV10, in eV", "methods_and_checks": ["Plane-wave PAW DFT in VASP, for free-standing layers with static nuclei, each in its method's own structure. Any values in HSE06 or the RPA are instead single points on the r²SCAN+rVV10 structures. Each layer's type of structure is assumed, and it may never have been made in that form. r²SCAN+rVV10's steps are 10% off measured ones in bilayers and 20% in thicker stacks, for BN and dichalcogenides. It puts MoS₂'s above those of WS₂, MoSe₂ and WSe₂, where the one study of all four puts it lowest. Barriers, binding energies and gaps weren't checked against measurements, and the one wall's width that was is 51% too large. "], "members": [{"member": "MoSSe (Se–Mo–S from the bottom)", "r²SCAN+rVV10": 0.771, "LDA": 0.878, "HSE06": 1.096}, {"member": "MoSSe (S–Mo–Se from the bottom)", "r²SCAN+rVV10": 1.4, "LDA": 1.344, "HSE06": 1.785}, {"member": "MoSe₂", "r²SCAN+rVV10": 1.342, "LDA": 1.199, "HSE06": 1.751}, {"member": "WSSe (S–W–Se from the bottom)", "r²SCAN+rVV10": 1.607, "LDA": 1.423, "HSE06": 2.027}, {"member": "WSe₂", "r²SCAN+rVV10": 1.479, "LDA": 1.336, "HSE06": 1.854}], "agreement": {"margin": 0.02, "all methods": {"on_each_member's_sign": {"agree": 5, "disagree": 0}, "on_each_pair's_order": {"agree": 8, "disagree": 1, "too_close_to_tell": 1}}, "LDA against r²SCAN+rVV10": {"on_each_member's_sign": {"agree": 5, "disagree": 0}, "on_each_pair's_order": {"agree": 9, "disagree": 0, "too_close_to_tell": 1}, "mean_difference": -0.0838, "mean_absolute_difference_as_percent_of_the_mean_size": 9.6, "mean_absolute_difference_in_changes_between_members_as_percent_of_their_mean_size": 37.0}, "HSE06 against r²SCAN+rVV10": {"on_each_member's_sign": {"agree": 5, "disagree": 0}, "on_each_pair's_order": {"agree": 10, "disagree": 0}, "mean_difference": 0.383, "mean_absolute_difference_as_percent_of_the_mean_size": 29.0, "mean_absolute_difference_in_changes_between_members_as_percent_of_their_mean_size": 12.4}}}]}